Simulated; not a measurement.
{"formula": "V", "space_group": "Im-3m", "property": "thermal expansion", "method": {"name": "the quasi-harmonic approximation to first order (Grüneisen's relation), by finite displacements in r²SCAN", "program": "The DFT code for the forces and stresses, with our own scripts for the phonons and their sums", "known_error": "In our test of r²SCAN on 24 metals, mostly elements, the mean coefficient near 300 K was typically 10% from the measured one, and nine in ten were within 27%."}, "notes": ["The phonons are frozen waves at 12 special wavevectors, in supercells of up to 6 atoms, with the crystal pulled and pushed by up to 0.8%.", "The modes and the stiffness are kept as at 0 K, so above 300 K a real crystal's coefficient usually rises further than these do.", "The full quasi-harmonic approximation, which lets the crystal soften as it swells, is no surer than the first order. Here it takes each frequency as a straight line in the strain, which raised its value by 1 to 8% in our test on seven cubic crystals.", "In our test, a finer set of wavevectors typically moved the Grüneisen parameter of a group of modes by under 0.1, but by up to 0.4, and its mean frequency by up to 6%.", "Left out are defects, melting and other changes of phase, and any anharmonicity beyond the modes' shift with strain.", "In our test the first-order coefficient in plain r²SCAN was 15% too low for Ti, and 11% for Cu.", "The electrons are smeared by 0.25 eV, which weakens any anomaly that comes from the Fermi surface.", "A mean coefficient is over the directions, and at one temperature unless a range is named. The bulk moduli are Reuss's bound. Those at 0 and 300 K are the static lattice's at those temperatures' volumes, so they have only the softening that comes from swelling. The modes are grouped by frequency, and their Grüneisen parameters are weighted by heat capacity. Those, the thermal pressures and any compliances are at the volume of 0 K with zero-point motion, and the mean coefficient is the thermal pressure over three times the modulus there."], "values": {"mean_linear_expansion_at_300_K_1e-6_per_K": 8.5, "mean_linear_expansion_by_temperature_1e-6_per_K": {"100 K": 5.0, "200 K": 7.7, "300 K": 8.5, "400 K": 8.8, "500 K": 9.1, "700 K": 9.4, "1000 K": 9.7, "1300 K": 10.0}, "mean_linear_expansion_from_300_to_1000_K_1e-6_per_K": 9.2, "fully_quasi_harmonic_expansion_at_300_K_1e-6_per_K": 8.8, "electrons_part_of_expansion_1e-6_per_K": 0.3, "mean_gruneisen_parameter_at_300_K": 1.59, "mean_frequency_by_third_of_the_modes_cm-1": {"lowest": 125, "middle": 187, "highest": 235}, "gruneisen_parameter_by_third_of_the_modes": {"lowest": 1.4, "middle": 1.6, "highest": 1.9}, "part_of_mean_expansion_by_third_of_the_modes_1e-6_per_K": {"lowest": 2.4, "middle": 2.6, "highest": 3.2}, "thermal_pressure_at_300_K_MPa_per_K": 4.8, "zero_point_swelling_percent_of_volume": 0.37, "volume_at_300_K_Å3_per_atom": 13.38, "density_at_300_K_g_per_cm3": 6.32, "static_bulk_modulus_GPa": 192, "bulk_modulus_at_0_K_GPa": 190, "bulk_modulus_at_300_K_GPa": 187, "heat_capacity_at_constant_pressure_at_300_K_J_per_K_mol_atoms": 24.8, "specific_heat_at_300_K_J_per_g_K": 0.486, "electrons_part_of_heat_capacity_J_per_K_mol_atoms": 1.2}, "measured": ["The measured bulk modulus is 158.9 GPa, by x-ray diffraction under pressure, on a single crystal (quoted by Gulick et al., Metals, 2025).", "The measured heat capacity is 24.9 J/(K·mol of atoms), at 298 K (quoted by the CRC Handbook of Chemistry and Physics, 2000).", "The measured Grüneisen parameter is 1.3, from expansion, compressibility and heat capacity (assessed by Murali et al., arXiv:1504.03537, 2015).", "Measured: Grüneisen parameter 1.3 (295 K, from tabulated expansion).", "Measured: Grüneisen parameter 1.36 (bcc).", "Measured: Grüneisen parameter 1.3.", "Measured: bulk modulus 162 GPa.", "Measured: bulk modulus 158 GPa.", "Measured: density 6.09 g/cm³ (298 K, X-ray density).", "Measured: density 5.96 g/cm³ (bcc, 298 K).", "Measured: density 6.11 g/cm³ (bcc).", "Measured: heat capacity 25.4 J/(mol K).", "Measured: heat capacity 25.6 J/(mol K) (bcc, 293 K).", "Measured: heat capacity 25.5 J/(mol K) (bcc, 293 K).", "Measured: linear thermal expansion coefficient 8.3 10⁻⁶/K (286 to 373 K).", "Measured: linear thermal expansion coefficient 8.28 10⁻⁶/K (bcc, 293 K).", "Measured: linear thermal expansion coefficient 8 10⁻⁶/K (bcc, 295 K).", "Measured: volume 13.94 Å³/atom (diffraction).", "Measured: volume 13.86 Å³/atom (diffraction).", "Measured: volume 13.88 Å³/atom (diffraction)."], "structure": {"cell": {"a": 2.982}, "sites": [["V", "2a", 0, 0, 0]], "relaxed_in": "r²SCAN", "starting_structure": "a measured one from the Crystallography Open Database"}, "ground_state": {"method": "r²SCAN", "program": "dft", "energy_above_hull_meV_per_atom": 0, "magnetic_order": "none"}, "notes_on_the_results": {"notes": ["The wavevectors were chosen by the learned potentials PET-OMAD and PET-MAD, which give 8.6 and 7.8 × 10⁻⁶/K for the mean coefficient, on structures that the potentials relaxed and DFT didn't. In our tests such a set typically missed a denser one's mean coefficient by 1%, and one time in ten by 4%.", "No mode at these wavevectors has a negative Grüneisen parameter.", "In DFT the crystal passes our test of stability at the wavevectors that give these numbers, near the volume that zero-point motion gives it. It is stable throughout the zone in the learned potentials PET-OMAD, PET-MAD and PET-OMat, on structures that the potentials relaxed and DFT didn't.", "A separate calculation of its harmonic spectrum, by frozen waves, found no imaginary mode at its own wavevectors."]}, "run_times": {"this_property": ["The learned potential PET-OMAD, relaxation, and quasi-harmonic phonons in supercells (1-atom unit cell): 30 s on 4 vCPUs (AMD EPYC).", "The learned potential PET-MAD, relaxation, and quasi-harmonic phonons in supercells (1-atom unit cell): 38 s on 4 vCPUs (AMD EPYC).", "The learned potential PET-OMat, relaxation, and quasi-harmonic phonons in supercells (1-atom unit cell): 28 s on 4 vCPUs (AMD EPYC).", "r²SCAN single point, 32 runs: from 2 s (1 atom, 26×26×26 k-mesh) to 31 s (6 atoms, 392 k-points) on 4 vCPUs, summing to 8.9 min.", "Together these used 42 vCPU-minutes."]}}